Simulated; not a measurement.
{"formula": "KAgCeBr6", "space_group": "P-31c", "property": "orbital make-up of the electronic states", "method": {"name": "r²SCAN+rVV10, with Löwdin's projections of the states", "program": "our DFT code", "known_error": "In our tests on 61 crystals, our DFT code and VASP agreed within 0.05 eV on a centre and 1 point on a share nine times in ten, but another choice of orbitals often changes a share by 10 to 60% of itself, and typically moves a centre by 0.1 eV, or by 0.3 for an early metal's d and 0.7 for a metal's p."}, "notes": ["Our DFT code projects the states on free atoms' orbitals, made orthogonal by Löwdin's method, and our own script averages over energy, so counts and shares are approximate.", "A shell's centre is the mean energy of the middle 80% of its filled states, over all its element's atoms, and its marks are the means around their 10% and 90% points. Its count includes its share of the bonds, so a formally empty shell has one too.", "Energies are from the valence-band top, and states are counted down to −12 eV, or −17 for K 3p, Ce 5d and Br 4p. A shell may have gaps between its marks, so its centre is a mean and needn't be a level. Weight in a distant band can pull a mark far out, and the centre too.", "The shares of the highest filled and the lowest empty state are means over any states that are degenerate with them. Those within 0.3 eV can differ, since a flatter band nearby can outweigh that state.", "The rest of the states lies in shells that aren't named, such as most elements' outer s, or in no orbital, as between the atoms. Most metals' empty p shells aren't projected on, so their neighbours' counts and shares take in part of that weight.", "The d shell of Ce is wide enough to take in part of the neighbours' states, so its weight in the filled states can be too high.", "These states are calculated without spin–orbit coupling, which would split Br 4p and Ce 4f.", "The remaining notes are on the crystal's structure and ground state.", "r²SCAN leaves the 4f electron of trivalent Ce at the Fermi level, which can make an insulator a metal. A partly filled 4f shell has several states in r²SCAN, and a calculation can end in one that is up to 0.1 eV per atom above the lowest.", "r²SCAN+rVV10 puts Cu's and Ag's filled d levels too high, so such a compound's gap is typically 1 to 2 eV too narrow, and can close."], "caution": "The crystal's structure or ground state is in some doubt; see the notes after the results.", "structure": {"cell": {"a": 7.185, "c": 13.963}, "sites": [["K", "2b", 0, 0, 0], ["Ag", "2c", "1/3", "2/3", 0.25], ["Ce", "2d", "2/3", "1/3", 0.25], ["Br", "12i", 0.0055, 0.3672, 0.6321]], "relaxed_in": "r²SCAN+rVV10", "starting_structure": "a calculated one from the Alexandria database"}, "values": {"filled_shells": {"K 3p": {"electrons_per_atom": 6.0, "centre_eV": -12.38, "lower_mark_eV": -12.5, "upper_mark_eV": -12.3}, "Ag 4d": {"electrons_per_atom": 9.9, "centre_eV": -1.95, "lower_mark_eV": -3.1, "upper_mark_eV": -0.2}, "Ce 5d": {"electrons_per_atom": 2.0, "centre_eV": null, "lower_mark_eV": null, "upper_mark_eV": -1.6}, "Ce 4f": {"electrons_per_atom": 1.0, "centre_eV": -1.29, "lower_mark_eV": -2.0, "upper_mark_eV": -0.3}, "Br 4p": {"electrons_per_atom": 5.4, "centre_eV": -1.91, "lower_mark_eV": -3.0, "upper_mark_eV": -0.7}}, "shares_within_0.3_eV_of_the_valence_band_top_percent": {"Br 4p": 58, "Ag 4d": 37, "Ce 4f": 4, "Ce 5d": 1, "the rest": 1}, "shares_within_0.3_eV_of_the_conduction_band_bottom_percent": {"Ce 4f": 96, "Br 4p": 4}, "shares_of_the_highest_filled_state_percent": {"Br 4p": 58, "Ag 4d": 36, "Ce 4f": 4, "Ce 5d": 1, "the rest": 1}, "shares_of_the_lowest_empty_state_percent": {"Ce 4f": 100}}, "ground_state": {"method": "r²SCAN+rVV10", "program": "our DFT code", "energy_above_hull_meV_per_atom": 32, "magnetic_order": "none"}, "notes_on_the_results": {"notes": ["Part of Ce 5d lies far down, among the s bands, which pull its lower mark down to −14.1 eV, and can pull its centre too, which comes out at −3.75 eV, so neither is given as a value.", "The highest energy at which K 3p holds most of the states is −12.33 eV, and the next band begins 8.90 eV above that.", "The remaining notes are on the crystal's structure and ground state.", "Its Ce comes out tetravalent, with no moment, which is doubtful in a compound without N, O, F or Cl: in our tests Ce was trivalent in all 30 such compounds that had a gap and a measured structure, though most of their formulas ask for that. So the real crystal, if it exists, may have moments on Ce, and then a narrower gap or none, whatever the method's usual error."]}, "run_times": {"this_property": ["Our DFT code, r²SCAN+rVV10 single point with density of states (18 atoms, 75 k-points, 324-point k-mesh for the density of states): 64 s on 16 vCPUs (Intel Xeon)."]}}